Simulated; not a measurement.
{"formula": "Ba2NiRhIn6", "space_group": "R-3m", "property": "relaxed structure and formation energy", "method": {"name": "r²SCAN", "program": "dft", "known_error": "On alloys and other crystals with few anions or none in our tests, it missed measured formation enthalpies by 0.05 eV per atom and volumes by 1.5% on average. Its competing phases and elements may have used any of our builds. Put on one zero, their energies agreed within 0.13 meV per atom in nine of ten, but about one magnetic run in fifty ended in another state."}, "notes": ["A learned potential took the relaxation's first steps, and DFT finished it. No distortion of lower symmetry was looked for, except any that an order of spins or orbitals brings, so the crystal may be unstable against one.", "The hull is built from a list of measured and predicted phases of these elements, in the same method. Most of those were relaxed by a learned potential and then loosely by DFT, which in a few left the potential's cell as it was.", "In our tests the cohesive energies of 22 transition metals missed by 0.4 eV per atom on average, and a compound carries its elements' errors in proportion.", "The states at the Fermi level are averaged over about 0.1 eV.", "Our list of phases has no other structure of this formula, so none was compared."], "structure": {"cell": {"a": 7.2, "c": 17.887}, "sites": [["Ba", "6c", 0, 0, 0.2778], ["Ni", "3a", 0, 0, 0], ["Rh", "3b", 0, 0, 0.5], ["In", "18h", 0.1455, 0.8545, 0.1001]], "relaxed_in": "r²SCAN", "before_relaxation": {"source": "a calculated one from the Alexandria database", "space_group": "R-3m", "cell": {"a": 7.288, "c": 18.042}, "sites": [["Ba", "6c", 0, 0, 0.2759], ["Ni", "3a", 0, 0, 0], ["Rh", "3b", 0, 0, 0.5], ["In", "18h", 0.147, 0.853, 0.0986]]}}, "values": {"formation_energy_eV_per_atom": -0.472, "energy_above_hull_meV_per_atom": 70, "cohesive_energy_eV_per_atom": 3.33, "band_gap_eV": 0.0, "states_at_fermi_level_per_eV_per_atom": 0.24, "unenhanced_sommerfeld_coefficient_mJ_per_K2_per_mol_of_atoms": 0.56, "density_g_per_cm3": 6.98, "volume_Å3_per_atom": 26.77, "magnetic_order": "none", "dimensions_of_bonding": 3, "is_polar": false, "nearest_neighbours_Å": {"Ni–In": 2.55, "Rh–In": 2.63, "Ba–In": 3.64}, "neighbours": {"Ba": "12 In (3 at 3.64, 3 at 3.66 and 6 at 3.70 Å)", "Ni": "6 In at 2.55 Å [octahedron, angles 76 to 104°]", "Rh": "6 In at 2.63 Å [octahedron, angles 79 to 101°]", "In": "1 Ni at 2.55 Å, 1 Rh at 2.63 Å (Ni–In–Rh 162°), 4 In (2 at 3.14 and 2 at 3.34 Å) and 4 Ba (1 at 3.64, 1 at 3.66 and 2 at 3.70 Å)"}, "shortest_distances_of_other_pairs_Å": {"Ba–Rh": 3.97}, "lowest_mixture_of_other_formulas": [{"formula": "BaIn2", "space_group": "Imma", "share_of_atoms": 0.6, "formation_energy_eV_per_atom": -0.655, "structure_is_from": "the Materials Project"}, {"formula": "Rh5In6", "space_group": "P-3m1", "share_of_atoms": 0.22, "formation_energy_eV_per_atom": -0.512, "structure_is_from": "our own calculations"}, {"formula": "NiIn", "space_group": "P6/mmm", "share_of_atoms": 0.16, "formation_energy_eV_per_atom": -0.222, "structure_is_from": "the Materials Project"}, {"formula": "Ni", "share_of_atoms": 0.02}], "energy_above_that_mixture_meV_per_atom": 70}, "notes_on_the_results": {"notes": ["The formation energy is relative to bcc Ba, ferromagnetic fcc Ni, fcc Rh and tetragonal In.", "No lower state came from starting with parallel or opposed spins."]}, "run_times": {"relaxation_and_ground_state": ["The learned potential PET-OMat, first guess at the structure, which DFT may not use (10 atoms): 8 s on 4 vCPUs (AMD EPYC).", "r²SCAN single point, 6 runs (10 atoms): from 8 s (128 k-points, light settings) to 20 s (7×7×7 k-mesh) on 4 vCPUs (AMD EPYC), summing to 81 s.", "r²SCAN single point, 3 runs (20 atoms, 64 k-points, spin-polarised, light settings): 11 to 27 s each on 16 vCPUs (AMD EPYC), summing to 57 s.", "r²SCAN relaxation (10 atoms, 5×5×5 k-mesh, 5 steps): 9 s on 16 vCPUs (AMD EPYC).", "r²SCAN single point with band energies (10 atoms, 6×6×6 k-mesh, bands at 101 k-points): 12 s on 16 vCPUs (AMD EPYC).", "Together these used 27 vCPU-minutes."]}}